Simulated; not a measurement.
{"series": "X• + HCl → X–Cl + H (X is the site's own atom), at the dangling bond that H110 leaves in a stack of SiO₂ on Si(001) (model 3), and in stacks of the same bonding, by the channel's share of Ge", "what_changes": "the channel's share of Ge", "about": "These values are gathered from the members' own records, and the series may have further members that aren't given here. A pair of members is compared in the methods that have both. The methods disagree on it if two put it in opposite orders, each by more than any stated margin, and it's otherwise too close to tell if one is within that margin. Signs are counted likewise. A percentage is null where the mean size is within the margin. Agreement between methods doesn't show that they're right.", "quantities": [{"quantity": "the barrier from the start, in eV", "methods_and_checks": [{"for": ["0%: a dangling bond on Si, backed by three Si, with Si"], "about": "Plane-wave PAW DFT, with waves that fade out about a cutoff of 510 eV and end at 561, the one k-point (¼, ¼, ¼) and 0.01 eV of Gaussian smearing. A learned potential proposed each route, and r²SCAN and HSE06 each relaxed its ends and its elastic band, unless a member's note says otherwise. The other hybrids are single points on HSE06's path, and the other functionals on r²SCAN's. Each member has its own lowest route, so the partner atoms can differ, as well as what the series changes. A route has a start and an end. Each is this route's own local minimum, with the reactants or the products side by side, and their lowest form can lie well under it. A site alone was relaxed once from the clean stack's structure, with no search for lower forms. Against 10 measured activation energies of H₂'s reaction with dangling bonds and of the H's loss, with zero-point terms, HSE06 was 0.35 eV off on average (16% of their size). That missed our marks, but beat predicting no change between like cases. The others' mean misses were: HISS 0.36 eV (17%), r²SCAN 0.39 eV (18%). At the Si and Ge of a channel, its barriers counted from H₂ in the gas were on average 0.33 eV too low (21%), and its energies to free an H atom 0.48 eV too high (18%). Some of the measured barriers count from H₂ dissolved in the oxide, which could move that first error by 0.1 eV (6%) either way. Those are all in Si, SiGe, SiC or SiO₂, and no other material's, passivant's or step's energy was checked. On SiO₂ on Si(001) (model 3): The disorder of so small a cell leaves a built-in field of about 0.5 V/nm in the film, in HSE06, which shifts its levels with depth."}, {"for": ["25%: a dangling bond on Si, backed by three Si, with Si₀.₇₅Ge₀.₂₅"], "about": "Plane-wave PAW DFT, with waves that fade out about a cutoff of 510 eV and end at 561, the one k-point (¼, ¼, ¼) and 0.01 eV of Gaussian smearing. A learned potential proposed each route, and r²SCAN and HSE06 each relaxed its ends and its elastic band, unless a member's note says otherwise. The other hybrids are single points on HSE06's path, and the other functionals on r²SCAN's. Each member has its own lowest route, so the partner atoms can differ, as well as what the series changes. A route has a start and an end. Each is this route's own local minimum, with the reactants or the products side by side, and their lowest form can lie well under it. A site alone was relaxed once from the clean stack's structure, with no search for lower forms. Against 10 measured activation energies of H₂'s reaction with dangling bonds and of the H's loss, with zero-point terms, HSE06 was 0.35 eV off on average (16% of their size). That missed our marks, but beat predicting no change between like cases. The others' mean misses were: HISS 0.36 eV (17%), r²SCAN 0.39 eV (18%). At the Si and Ge of a channel, its barriers counted from H₂ in the gas were on average 0.33 eV too low (21%), and its energies to free an H atom 0.48 eV too high (18%). Some of the measured barriers count from H₂ dissolved in the oxide, which could move that first error by 0.1 eV (6%) either way. Those are all in Si, SiGe, SiC or SiO₂, and no other material's, passivant's or step's energy was checked. On SiO₂ on strained Si₀.₇₅Ge₀.₂₅(001): The disorder of so small a cell leaves a built-in field of about 0.5 V/nm in the film, in HSE06, which shifts its levels with depth. The alloy's order has two planes of pure Si and two of half Ge in turn, which a trend with depth will follow. The three planes beside interface 2 have no Ge."}, {"for": ["50%: a dangling bond on Si, backed by two Si and one Ge, with Si₀.₅Ge₀.₅"], "about": "Plane-wave PAW DFT, with waves that fade out about a cutoff of 510 eV and end at 561, the one k-point (¼, ¼, ¼) and 0.01 eV of Gaussian smearing. A learned potential proposed each route, and r²SCAN and HSE06 each relaxed its ends and its elastic band, unless a member's note says otherwise. The other hybrids are single points on HSE06's path, and the other functionals on r²SCAN's. Each member has its own lowest route, so the partner atoms can differ, as well as what the series changes. A route has a start and an end. Each is this route's own local minimum, with the reactants or the products side by side, and their lowest form can lie well under it. A site alone was relaxed once from the clean stack's structure, with no search for lower forms. Against 10 measured activation energies of H₂'s reaction with dangling bonds and of the H's loss, with zero-point terms, HSE06 was 0.35 eV off on average (16% of their size). That missed our marks, but beat predicting no change between like cases. The others' mean misses were: HISS 0.36 eV (17%), r²SCAN 0.39 eV (18%). At the Si and Ge of a channel, its barriers counted from H₂ in the gas were on average 0.33 eV too low (21%), and its energies to free an H atom 0.48 eV too high (18%). Some of the measured barriers count from H₂ dissolved in the oxide, which could move that first error by 0.1 eV (6%) either way. Those are all in Si, SiGe, SiC or SiO₂, and no other material's, passivant's or step's energy was checked. On SiO₂ on strained Si₀.₅Ge₀.₅(001): The disorder of so small a cell leaves a built-in field of about 0.5 V/nm in the film, in HSE06, which shifts its levels with depth."}], "members": [{"member": "0%: a dangling bond on Si, backed by three Si, with Si", "note": "In HSE06 and r²SCAN the start reacted as it relaxed, so it was relaxed again with Si7–Cl209 held apart, at about a learned potential's distance. It is no minimum, and energies that count from it depend on that distance. In HSE06 and r²SCAN the H that is given off ends bonded to Si7 and Si16, and not as a free atom. In HSE06 and r²SCAN an atom over 5 Å away moves by over 0.4 Å between the ends, so the energies may include a change in the stack itself.", "HSE06": 0.58, "HISS": 0.55, "LC-ωPBE": 0.5, "r²SCAN": 0.51, "r²SCAN+rVV10": 0.51, "RPBE": 0.59}, {"member": "25%: a dangling bond on Si, backed by three Si, with Si₀.₇₅Ge₀.₂₅", "note": "In HSE06 the H that is given off ends bonded to Si15, and not as a free atom. In r²SCAN the H that is given off ends bonded to Si7 and Si15, and not as a free atom. The two paths differ in whether Si7–H210 changes, so some of the functionals' spread may come from that.", "HSE06": 0.41, "HISS": 0.56, "LC-ωPBE": 0.7, "r²SCAN": 0.36, "r²SCAN+rVV10": 0.37, "RPBE": 0.25}, {"member": "50%: a dangling bond on Si, backed by two Si and one Ge, with Si₀.₅Ge₀.₅", "note": "In HSE06 and r²SCAN the H that is given off ends bonded to Si4, and not as a free atom. In r²SCAN the path passes a well of at least 0.22 eV, so it is more than one step, and only one of its tops was climbed.", "RPBE": 0.3}]}, {"quantity": "the reverse barrier, in eV", "methods_and_checks": [{"for": ["0%: a dangling bond on Si, backed by three Si, with Si"], "about": "Plane-wave PAW DFT, with waves that fade out about a cutoff of 510 eV and end at 561, the one k-point (¼, ¼, ¼) and 0.01 eV of Gaussian smearing. A learned potential proposed each route, and r²SCAN and HSE06 each relaxed its ends and its elastic band, unless a member's note says otherwise. The other hybrids are single points on HSE06's path, and the other functionals on r²SCAN's. Each member has its own lowest route, so the partner atoms can differ, as well as what the series changes. A route has a start and an end. Each is this route's own local minimum, with the reactants or the products side by side, and their lowest form can lie well under it. A site alone was relaxed once from the clean stack's structure, with no search for lower forms. Against 10 measured activation energies of H₂'s reaction with dangling bonds and of the H's loss, with zero-point terms, HSE06 was 0.35 eV off on average (16% of their size). That missed our marks, but beat predicting no change between like cases. The others' mean misses were: HISS 0.36 eV (17%), r²SCAN 0.39 eV (18%). At the Si and Ge of a channel, its barriers counted from H₂ in the gas were on average 0.33 eV too low (21%), and its energies to free an H atom 0.48 eV too high (18%). Some of the measured barriers count from H₂ dissolved in the oxide, which could move that first error by 0.1 eV (6%) either way. Those are all in Si, SiGe, SiC or SiO₂, and no other material's, passivant's or step's energy was checked. On SiO₂ on Si(001) (model 3): The disorder of so small a cell leaves a built-in field of about 0.5 V/nm in the film, in HSE06, which shifts its levels with depth."}, {"for": ["25%: a dangling bond on Si, backed by three Si, with Si₀.₇₅Ge₀.₂₅"], "about": "Plane-wave PAW DFT, with waves that fade out about a cutoff of 510 eV and end at 561, the one k-point (¼, ¼, ¼) and 0.01 eV of Gaussian smearing. A learned potential proposed each route, and r²SCAN and HSE06 each relaxed its ends and its elastic band, unless a member's note says otherwise. The other hybrids are single points on HSE06's path, and the other functionals on r²SCAN's. Each member has its own lowest route, so the partner atoms can differ, as well as what the series changes. A route has a start and an end. Each is this route's own local minimum, with the reactants or the products side by side, and their lowest form can lie well under it. A site alone was relaxed once from the clean stack's structure, with no search for lower forms. Against 10 measured activation energies of H₂'s reaction with dangling bonds and of the H's loss, with zero-point terms, HSE06 was 0.35 eV off on average (16% of their size). That missed our marks, but beat predicting no change between like cases. The others' mean misses were: HISS 0.36 eV (17%), r²SCAN 0.39 eV (18%). At the Si and Ge of a channel, its barriers counted from H₂ in the gas were on average 0.33 eV too low (21%), and its energies to free an H atom 0.48 eV too high (18%). Some of the measured barriers count from H₂ dissolved in the oxide, which could move that first error by 0.1 eV (6%) either way. Those are all in Si, SiGe, SiC or SiO₂, and no other material's, passivant's or step's energy was checked. On SiO₂ on strained Si₀.₇₅Ge₀.₂₅(001): The disorder of so small a cell leaves a built-in field of about 0.5 V/nm in the film, in HSE06, which shifts its levels with depth. The alloy's order has two planes of pure Si and two of half Ge in turn, which a trend with depth will follow. The three planes beside interface 2 have no Ge."}, {"for": ["50%: a dangling bond on Si, backed by two Si and one Ge, with Si₀.₅Ge₀.₅"], "about": "Plane-wave PAW DFT, with waves that fade out about a cutoff of 510 eV and end at 561, the one k-point (¼, ¼, ¼) and 0.01 eV of Gaussian smearing. A learned potential proposed each route, and r²SCAN and HSE06 each relaxed its ends and its elastic band, unless a member's note says otherwise. The other hybrids are single points on HSE06's path, and the other functionals on r²SCAN's. Each member has its own lowest route, so the partner atoms can differ, as well as what the series changes. A route has a start and an end. Each is this route's own local minimum, with the reactants or the products side by side, and their lowest form can lie well under it. A site alone was relaxed once from the clean stack's structure, with no search for lower forms. Against 10 measured activation energies of H₂'s reaction with dangling bonds and of the H's loss, with zero-point terms, HSE06 was 0.35 eV off on average (16% of their size). That missed our marks, but beat predicting no change between like cases. The others' mean misses were: HISS 0.36 eV (17%), r²SCAN 0.39 eV (18%). At the Si and Ge of a channel, its barriers counted from H₂ in the gas were on average 0.33 eV too low (21%), and its energies to free an H atom 0.48 eV too high (18%). Some of the measured barriers count from H₂ dissolved in the oxide, which could move that first error by 0.1 eV (6%) either way. Those are all in Si, SiGe, SiC or SiO₂, and no other material's, passivant's or step's energy was checked. On SiO₂ on strained Si₀.₅Ge₀.₅(001): The disorder of so small a cell leaves a built-in field of about 0.5 V/nm in the film, in HSE06, which shifts its levels with depth."}], "members": [{"member": "0%: a dangling bond on Si, backed by three Si, with Si", "note": "In HSE06 and r²SCAN the start reacted as it relaxed, so it was relaxed again with Si7–Cl209 held apart, at about a learned potential's distance. It is no minimum, and energies that count from it depend on that distance. In HSE06 and r²SCAN the H that is given off ends bonded to Si7 and Si16, and not as a free atom. In HSE06 and r²SCAN an atom over 5 Å away moves by over 0.4 Å between the ends, so the energies may include a change in the stack itself.", "HSE06": 1.1, "HISS": 1.17, "LC-ωPBE": 1.06, "r²SCAN": 1.1, "r²SCAN+rVV10": 1.08, "RPBE": 1.02}, {"member": "25%: a dangling bond on Si, backed by three Si, with Si₀.₇₅Ge₀.₂₅", "note": "In HSE06 the H that is given off ends bonded to Si15, and not as a free atom. In r²SCAN the H that is given off ends bonded to Si7 and Si15, and not as a free atom. The two paths differ in whether Si7–H210 changes, so some of the functionals' spread may come from that.", "HSE06": 1.19, "HISS": 1.41, "r²SCAN": 1.2, "r²SCAN+rVV10": 1.18, "RPBE": 0.93}, {"member": "50%: a dangling bond on Si, backed by two Si and one Ge, with Si₀.₅Ge₀.₅", "note": "In HSE06 and r²SCAN the H that is given off ends bonded to Si4, and not as a free atom. In r²SCAN the path passes a well of at least 0.22 eV, so it is more than one step, and only one of its tops was climbed.", "HSE06": 1.41, "HISS": 1.62, "LC-ωPBE": 1.77, "r²SCAN": 1.42, "r²SCAN+rVV10": 1.41, "RPBE": 1.25}]}, {"quantity": "the reaction energy, in eV", "methods_and_checks": [{"for": ["0%: a dangling bond on Si, backed by three Si, with Si"], "about": "Plane-wave PAW DFT, with waves that fade out about a cutoff of 510 eV and end at 561, the one k-point (¼, ¼, ¼) and 0.01 eV of Gaussian smearing. A learned potential proposed each route, and r²SCAN and HSE06 each relaxed its ends and its elastic band, unless a member's note says otherwise. The other hybrids are single points on HSE06's path, and the other functionals on r²SCAN's. Each member has its own lowest route, so the partner atoms can differ, as well as what the series changes. A route has a start and an end. Each is this route's own local minimum, with the reactants or the products side by side, and their lowest form can lie well under it. A site alone was relaxed once from the clean stack's structure, with no search for lower forms. Against 10 measured activation energies of H₂'s reaction with dangling bonds and of the H's loss, with zero-point terms, HSE06 was 0.35 eV off on average (16% of their size). That missed our marks, but beat predicting no change between like cases. The others' mean misses were: HISS 0.36 eV (17%), r²SCAN 0.39 eV (18%). At the Si and Ge of a channel, its barriers counted from H₂ in the gas were on average 0.33 eV too low (21%), and its energies to free an H atom 0.48 eV too high (18%). Some of the measured barriers count from H₂ dissolved in the oxide, which could move that first error by 0.1 eV (6%) either way. Those are all in Si, SiGe, SiC or SiO₂, and no other material's, passivant's or step's energy was checked. On SiO₂ on Si(001) (model 3): The disorder of so small a cell leaves a built-in field of about 0.5 V/nm in the film, in HSE06, which shifts its levels with depth."}, {"for": ["25%: a dangling bond on Si, backed by three Si, with Si₀.₇₅Ge₀.₂₅"], "about": "Plane-wave PAW DFT, with waves that fade out about a cutoff of 510 eV and end at 561, the one k-point (¼, ¼, ¼) and 0.01 eV of Gaussian smearing. A learned potential proposed each route, and r²SCAN and HSE06 each relaxed its ends and its elastic band, unless a member's note says otherwise. The other hybrids are single points on HSE06's path, and the other functionals on r²SCAN's. Each member has its own lowest route, so the partner atoms can differ, as well as what the series changes. A route has a start and an end. Each is this route's own local minimum, with the reactants or the products side by side, and their lowest form can lie well under it. A site alone was relaxed once from the clean stack's structure, with no search for lower forms. Against 10 measured activation energies of H₂'s reaction with dangling bonds and of the H's loss, with zero-point terms, HSE06 was 0.35 eV off on average (16% of their size). That missed our marks, but beat predicting no change between like cases. The others' mean misses were: HISS 0.36 eV (17%), r²SCAN 0.39 eV (18%). At the Si and Ge of a channel, its barriers counted from H₂ in the gas were on average 0.33 eV too low (21%), and its energies to free an H atom 0.48 eV too high (18%). Some of the measured barriers count from H₂ dissolved in the oxide, which could move that first error by 0.1 eV (6%) either way. Those are all in Si, SiGe, SiC or SiO₂, and no other material's, passivant's or step's energy was checked. On SiO₂ on strained Si₀.₇₅Ge₀.₂₅(001): The disorder of so small a cell leaves a built-in field of about 0.5 V/nm in the film, in HSE06, which shifts its levels with depth. The alloy's order has two planes of pure Si and two of half Ge in turn, which a trend with depth will follow. The three planes beside interface 2 have no Ge."}, {"for": ["50%: a dangling bond on Si, backed by two Si and one Ge, with Si₀.₅Ge₀.₅"], "about": "Plane-wave PAW DFT, with waves that fade out about a cutoff of 510 eV and end at 561, the one k-point (¼, ¼, ¼) and 0.01 eV of Gaussian smearing. A learned potential proposed each route, and r²SCAN and HSE06 each relaxed its ends and its elastic band, unless a member's note says otherwise. The other hybrids are single points on HSE06's path, and the other functionals on r²SCAN's. Each member has its own lowest route, so the partner atoms can differ, as well as what the series changes. A route has a start and an end. Each is this route's own local minimum, with the reactants or the products side by side, and their lowest form can lie well under it. A site alone was relaxed once from the clean stack's structure, with no search for lower forms. Against 10 measured activation energies of H₂'s reaction with dangling bonds and of the H's loss, with zero-point terms, HSE06 was 0.35 eV off on average (16% of their size). That missed our marks, but beat predicting no change between like cases. The others' mean misses were: HISS 0.36 eV (17%), r²SCAN 0.39 eV (18%). At the Si and Ge of a channel, its barriers counted from H₂ in the gas were on average 0.33 eV too low (21%), and its energies to free an H atom 0.48 eV too high (18%). Some of the measured barriers count from H₂ dissolved in the oxide, which could move that first error by 0.1 eV (6%) either way. Those are all in Si, SiGe, SiC or SiO₂, and no other material's, passivant's or step's energy was checked. On SiO₂ on strained Si₀.₅Ge₀.₅(001): The disorder of so small a cell leaves a built-in field of about 0.5 V/nm in the film, in HSE06, which shifts its levels with depth."}], "members": [{"member": "0%: a dangling bond on Si, backed by three Si, with Si", "note": "In HSE06 and r²SCAN the start reacted as it relaxed, so it was relaxed again with Si7–Cl209 held apart, at about a learned potential's distance. It is no minimum, and energies that count from it depend on that distance. In HSE06 and r²SCAN the H that is given off ends bonded to Si7 and Si16, and not as a free atom. In HSE06 and r²SCAN an atom over 5 Å away moves by over 0.4 Å between the ends, so the energies may include a change in the stack itself.", "HSE06": -0.52, "HISS": -0.62, "LC-ωPBE": -0.56, "r²SCAN": -0.6, "r²SCAN+rVV10": -0.57}, {"member": "25%: a dangling bond on Si, backed by three Si, with Si₀.₇₅Ge₀.₂₅", "note": "In HSE06 the H that is given off ends bonded to Si15, and not as a free atom. In r²SCAN the H that is given off ends bonded to Si7 and Si15, and not as a free atom. The two paths differ in whether Si7–H210 changes, so some of the functionals' spread may come from that.", "HSE06": -0.78, "HISS": -0.85, "LC-ωPBE": -0.88, "r²SCAN": -0.83, "r²SCAN+rVV10": -0.81, "RPBE": -0.68}, {"member": "50%: a dangling bond on Si, backed by two Si and one Ge, with Si₀.₅Ge₀.₅", "note": "In HSE06 and r²SCAN the H that is given off ends bonded to Si4, and not as a free atom. In r²SCAN the path passes a well of at least 0.22 eV, so it is more than one step, and only one of its tops was climbed.", "HSE06": -0.94, "HISS": -0.96, "LC-ωPBE": -0.94, "r²SCAN": -0.99, "r²SCAN+rVV10": -0.98, "RPBE": -0.95}]}, {"quantity": "the top's height over the separated reactants, with the site neutral, any molecule in the gas and any carrier at the band edge of the material that each member names, in eV", "methods_and_checks": [{"for": ["0%: a dangling bond on Si, backed by three Si, with Si"], "about": "Plane-wave PAW DFT, with waves that fade out about a cutoff of 510 eV and end at 561, the one k-point (¼, ¼, ¼) and 0.01 eV of Gaussian smearing. A learned potential proposed each route, and r²SCAN and HSE06 each relaxed its ends and its elastic band, unless a member's note says otherwise. The other hybrids are single points on HSE06's path, and the other functionals on r²SCAN's. Each member has its own lowest route, so the partner atoms can differ, as well as what the series changes. A route has a start and an end. Each is this route's own local minimum, with the reactants or the products side by side, and their lowest form can lie well under it. A site alone was relaxed once from the clean stack's structure, with no search for lower forms. Against 10 measured activation energies of H₂'s reaction with dangling bonds and of the H's loss, with zero-point terms, HSE06 was 0.35 eV off on average (16% of their size). That missed our marks, but beat predicting no change between like cases. The others' mean misses were: HISS 0.36 eV (17%), r²SCAN 0.39 eV (18%). At the Si and Ge of a channel, its barriers counted from H₂ in the gas were on average 0.33 eV too low (21%), and its energies to free an H atom 0.48 eV too high (18%). Some of the measured barriers count from H₂ dissolved in the oxide, which could move that first error by 0.1 eV (6%) either way. Those are all in Si, SiGe, SiC or SiO₂, and no other material's, passivant's or step's energy was checked. On SiO₂ on Si(001) (model 3): The disorder of so small a cell leaves a built-in field of about 0.5 V/nm in the film, in HSE06, which shifts its levels with depth."}, {"for": ["25%: a dangling bond on Si, backed by three Si, with Si₀.₇₅Ge₀.₂₅"], "about": "Plane-wave PAW DFT, with waves that fade out about a cutoff of 510 eV and end at 561, the one k-point (¼, ¼, ¼) and 0.01 eV of Gaussian smearing. A learned potential proposed each route, and r²SCAN and HSE06 each relaxed its ends and its elastic band, unless a member's note says otherwise. The other hybrids are single points on HSE06's path, and the other functionals on r²SCAN's. Each member has its own lowest route, so the partner atoms can differ, as well as what the series changes. A route has a start and an end. Each is this route's own local minimum, with the reactants or the products side by side, and their lowest form can lie well under it. A site alone was relaxed once from the clean stack's structure, with no search for lower forms. Against 10 measured activation energies of H₂'s reaction with dangling bonds and of the H's loss, with zero-point terms, HSE06 was 0.35 eV off on average (16% of their size). That missed our marks, but beat predicting no change between like cases. The others' mean misses were: HISS 0.36 eV (17%), r²SCAN 0.39 eV (18%). At the Si and Ge of a channel, its barriers counted from H₂ in the gas were on average 0.33 eV too low (21%), and its energies to free an H atom 0.48 eV too high (18%). Some of the measured barriers count from H₂ dissolved in the oxide, which could move that first error by 0.1 eV (6%) either way. Those are all in Si, SiGe, SiC or SiO₂, and no other material's, passivant's or step's energy was checked. On SiO₂ on strained Si₀.₇₅Ge₀.₂₅(001): The disorder of so small a cell leaves a built-in field of about 0.5 V/nm in the film, in HSE06, which shifts its levels with depth. The alloy's order has two planes of pure Si and two of half Ge in turn, which a trend with depth will follow. The three planes beside interface 2 have no Ge."}, {"for": ["50%: a dangling bond on Si, backed by two Si and one Ge, with Si₀.₅Ge₀.₅"], "about": "Plane-wave PAW DFT, with waves that fade out about a cutoff of 510 eV and end at 561, the one k-point (¼, ¼, ¼) and 0.01 eV of Gaussian smearing. A learned potential proposed each route, and r²SCAN and HSE06 each relaxed its ends and its elastic band, unless a member's note says otherwise. The other hybrids are single points on HSE06's path, and the other functionals on r²SCAN's. Each member has its own lowest route, so the partner atoms can differ, as well as what the series changes. A route has a start and an end. Each is this route's own local minimum, with the reactants or the products side by side, and their lowest form can lie well under it. A site alone was relaxed once from the clean stack's structure, with no search for lower forms. Against 10 measured activation energies of H₂'s reaction with dangling bonds and of the H's loss, with zero-point terms, HSE06 was 0.35 eV off on average (16% of their size). That missed our marks, but beat predicting no change between like cases. The others' mean misses were: HISS 0.36 eV (17%), r²SCAN 0.39 eV (18%). At the Si and Ge of a channel, its barriers counted from H₂ in the gas were on average 0.33 eV too low (21%), and its energies to free an H atom 0.48 eV too high (18%). Some of the measured barriers count from H₂ dissolved in the oxide, which could move that first error by 0.1 eV (6%) either way. Those are all in Si, SiGe, SiC or SiO₂, and no other material's, passivant's or step's energy was checked. On SiO₂ on strained Si₀.₅Ge₀.₅(001): The disorder of so small a cell leaves a built-in field of about 0.5 V/nm in the film, in HSE06, which shifts its levels with depth."}], "members": [{"member": "0%: a dangling bond on Si, backed by three Si, with Si", "note": "In HSE06 and r²SCAN the start reacted as it relaxed, so it was relaxed again with Si7–Cl209 held apart, at about a learned potential's distance. It is no minimum, and energies that count from it depend on that distance. In HSE06 and r²SCAN the H that is given off ends bonded to Si7 and Si16, and not as a free atom. In HSE06 and r²SCAN an atom over 5 Å away moves by over 0.4 Å between the ends, so the energies may include a change in the stack itself.", "HSE06": 1.61, "HISS": 1.59, "LC-ωPBE": 1.67, "r²SCAN": 1.33, "r²SCAN+rVV10": 1.05, "RPBE": 2.12}, {"member": "25%: a dangling bond on Si, backed by three Si, with Si₀.₇₅Ge₀.₂₅", "note": "In HSE06 the H that is given off ends bonded to Si15, and not as a free atom. In r²SCAN the H that is given off ends bonded to Si7 and Si15, and not as a free atom. The two paths differ in whether Si7–H210 changes, so some of the functionals' spread may come from that.", "HSE06": 1.67, "HISS": 1.82, "LC-ωPBE": 2.1, "r²SCAN": 1.42, "r²SCAN+rVV10": 1.14, "RPBE": 2.05}, {"member": "50%: a dangling bond on Si, backed by two Si and one Ge, with Si₀.₅Ge₀.₅", "note": "In HSE06 and r²SCAN the H that is given off ends bonded to Si4, and not as a free atom. In r²SCAN the path passes a well of at least 0.22 eV, so it is more than one step, and only one of its tops was climbed."}]}, {"quantity": "the reaction energy between the separated reactants and products, in eV", "methods_and_checks": [{"for": ["0%: a dangling bond on Si, backed by three Si, with Si"], "about": "Plane-wave PAW DFT, with waves that fade out about a cutoff of 510 eV and end at 561, the one k-point (¼, ¼, ¼) and 0.01 eV of Gaussian smearing. A learned potential proposed each route, and r²SCAN and HSE06 each relaxed its ends and its elastic band, unless a member's note says otherwise. The other hybrids are single points on HSE06's path, and the other functionals on r²SCAN's. Each member has its own lowest route, so the partner atoms can differ, as well as what the series changes. A route has a start and an end. Each is this route's own local minimum, with the reactants or the products side by side, and their lowest form can lie well under it. A site alone was relaxed once from the clean stack's structure, with no search for lower forms. Against 10 measured activation energies of H₂'s reaction with dangling bonds and of the H's loss, with zero-point terms, HSE06 was 0.35 eV off on average (16% of their size). That missed our marks, but beat predicting no change between like cases. The others' mean misses were: HISS 0.36 eV (17%), r²SCAN 0.39 eV (18%). At the Si and Ge of a channel, its barriers counted from H₂ in the gas were on average 0.33 eV too low (21%), and its energies to free an H atom 0.48 eV too high (18%). Some of the measured barriers count from H₂ dissolved in the oxide, which could move that first error by 0.1 eV (6%) either way. Those are all in Si, SiGe, SiC or SiO₂, and no other material's, passivant's or step's energy was checked. On SiO₂ on Si(001) (model 3): The disorder of so small a cell leaves a built-in field of about 0.5 V/nm in the film, in HSE06, which shifts its levels with depth."}, {"for": ["25%: a dangling bond on Si, backed by three Si, with Si₀.₇₅Ge₀.₂₅"], "about": "Plane-wave PAW DFT, with waves that fade out about a cutoff of 510 eV and end at 561, the one k-point (¼, ¼, ¼) and 0.01 eV of Gaussian smearing. A learned potential proposed each route, and r²SCAN and HSE06 each relaxed its ends and its elastic band, unless a member's note says otherwise. The other hybrids are single points on HSE06's path, and the other functionals on r²SCAN's. Each member has its own lowest route, so the partner atoms can differ, as well as what the series changes. A route has a start and an end. Each is this route's own local minimum, with the reactants or the products side by side, and their lowest form can lie well under it. A site alone was relaxed once from the clean stack's structure, with no search for lower forms. Against 10 measured activation energies of H₂'s reaction with dangling bonds and of the H's loss, with zero-point terms, HSE06 was 0.35 eV off on average (16% of their size). That missed our marks, but beat predicting no change between like cases. The others' mean misses were: HISS 0.36 eV (17%), r²SCAN 0.39 eV (18%). At the Si and Ge of a channel, its barriers counted from H₂ in the gas were on average 0.33 eV too low (21%), and its energies to free an H atom 0.48 eV too high (18%). Some of the measured barriers count from H₂ dissolved in the oxide, which could move that first error by 0.1 eV (6%) either way. Those are all in Si, SiGe, SiC or SiO₂, and no other material's, passivant's or step's energy was checked. On SiO₂ on strained Si₀.₇₅Ge₀.₂₅(001): The disorder of so small a cell leaves a built-in field of about 0.5 V/nm in the film, in HSE06, which shifts its levels with depth. The alloy's order has two planes of pure Si and two of half Ge in turn, which a trend with depth will follow. The three planes beside interface 2 have no Ge."}, {"for": ["50%: a dangling bond on Si, backed by two Si and one Ge, with Si₀.₅Ge₀.₅"], "about": "Plane-wave PAW DFT, with waves that fade out about a cutoff of 510 eV and end at 561, the one k-point (¼, ¼, ¼) and 0.01 eV of Gaussian smearing. A learned potential proposed each route, and r²SCAN and HSE06 each relaxed its ends and its elastic band, unless a member's note says otherwise. The other hybrids are single points on HSE06's path, and the other functionals on r²SCAN's. Each member has its own lowest route, so the partner atoms can differ, as well as what the series changes. A route has a start and an end. Each is this route's own local minimum, with the reactants or the products side by side, and their lowest form can lie well under it. A site alone was relaxed once from the clean stack's structure, with no search for lower forms. Against 10 measured activation energies of H₂'s reaction with dangling bonds and of the H's loss, with zero-point terms, HSE06 was 0.35 eV off on average (16% of their size). That missed our marks, but beat predicting no change between like cases. The others' mean misses were: HISS 0.36 eV (17%), r²SCAN 0.39 eV (18%). At the Si and Ge of a channel, its barriers counted from H₂ in the gas were on average 0.33 eV too low (21%), and its energies to free an H atom 0.48 eV too high (18%). Some of the measured barriers count from H₂ dissolved in the oxide, which could move that first error by 0.1 eV (6%) either way. Those are all in Si, SiGe, SiC or SiO₂, and no other material's, passivant's or step's energy was checked. On SiO₂ on strained Si₀.₅Ge₀.₅(001): The disorder of so small a cell leaves a built-in field of about 0.5 V/nm in the film, in HSE06, which shifts its levels with depth."}], "members": [{"member": "0%: a dangling bond on Si, backed by three Si, with Si", "note": "In HSE06 and r²SCAN the start reacted as it relaxed, so it was relaxed again with Si7–Cl209 held apart, at about a learned potential's distance. It is no minimum, and energies that count from it depend on that distance. In HSE06 and r²SCAN the H that is given off ends bonded to Si7 and Si16, and not as a free atom. In HSE06 and r²SCAN an atom over 5 Å away moves by over 0.4 Å between the ends, so the energies may include a change in the stack itself.", "HSE06": 1.27, "HISS": 1.15, "LC-ωPBE": 1.14, "r²SCAN": 1.16, "r²SCAN+rVV10": 0.94, "RPBE": 1.78}, {"member": "25%: a dangling bond on Si, backed by three Si, with Si₀.₇₅Ge₀.₂₅", "note": "In HSE06 the H that is given off ends bonded to Si15, and not as a free atom. In r²SCAN the H that is given off ends bonded to Si7 and Si15, and not as a free atom. The two paths differ in whether Si7–H210 changes, so some of the functionals' spread may come from that.", "HSE06": 1.26, "HISS": 1.14, "LC-ωPBE": 1.13, "r²SCAN": 1.15, "r²SCAN+rVV10": 0.93, "RPBE": 1.78}, {"member": "50%: a dangling bond on Si, backed by two Si and one Ge, with Si₀.₅Ge₀.₅", "note": "In HSE06 and r²SCAN the H that is given off ends bonded to Si4, and not as a free atom. In r²SCAN the path passes a well of at least 0.22 eV, so it is more than one step, and only one of its tops was climbed.", "HSE06": 1.26, "HISS": 1.13, "LC-ωPBE": 1.1, "r²SCAN": 1.15, "r²SCAN+rVV10": 0.92, "RPBE": 1.8}], "agreement": {"margin": 0.05, "all methods": {"on_each_member's_sign": {"agree": 3, "disagree": 0}, "on_each_pair's_order": {"agree": 0, "disagree": 0, "too_close_to_tell": 3}}, "HISS against HSE06": {"on_each_member's_sign": {"agree": 3, "disagree": 0}, "on_each_pair's_order": {"agree": 0, "disagree": 0, "too_close_to_tell": 3}, "mean_difference": -0.123, "mean_absolute_difference_as_percent_of_the_mean_size": 9.8, "mean_absolute_difference_in_changes_between_members_as_percent_of_their_mean_size": null}, "LC-ωPBE against HSE06": {"on_each_member's_sign": {"agree": 3, "disagree": 0}, "on_each_pair's_order": {"agree": 0, "disagree": 0, "too_close_to_tell": 3}, "mean_difference": -0.14, "mean_absolute_difference_as_percent_of_the_mean_size": 11.1, "mean_absolute_difference_in_changes_between_members_as_percent_of_their_mean_size": null}, "r²SCAN against HSE06": {"on_each_member's_sign": {"agree": 3, "disagree": 0}, "on_each_pair's_order": {"agree": 0, "disagree": 0, "too_close_to_tell": 3}, "mean_difference": -0.11, "mean_absolute_difference_as_percent_of_the_mean_size": 8.7, "mean_absolute_difference_in_changes_between_members_as_percent_of_their_mean_size": null}, "r²SCAN+rVV10 against HSE06": {"on_each_member's_sign": {"agree": 3, "disagree": 0}, "on_each_pair's_order": {"agree": 0, "disagree": 0, "too_close_to_tell": 3}, "mean_difference": -0.333, "mean_absolute_difference_as_percent_of_the_mean_size": 26.4, "mean_absolute_difference_in_changes_between_members_as_percent_of_their_mean_size": null}, "RPBE against HSE06": {"on_each_member's_sign": {"agree": 3, "disagree": 0}, "on_each_pair's_order": {"agree": 0, "disagree": 0, "too_close_to_tell": 3}, "mean_difference": 0.523, "mean_absolute_difference_as_percent_of_the_mean_size": 41.4, "mean_absolute_difference_in_changes_between_members_as_percent_of_their_mean_size": null}}}]}